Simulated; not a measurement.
{"formula": "GdPtSn", "space_group": "Pnma", "property": "magnetic ground state among collinear orders", "method": {"name": "r²SCAN", "program": "dft", "known_error": "On compounds whose moments are Gd's in our tests, it told rightly whether a magnet has a net moment or is an antiferromagnet in 74 of 88, and gave a net moment to 14 of the 68 antiferromagnets. Its competing phases and elements may have used any of our builds. Put on one zero, their energies agreed within 0.13 meV per atom in nine of ten, but about one magnetic run in fifty ended in another state."}, "notes": ["The moments are spins alone, and a site's is that within a sphere whose radius is about 0.4 of its atom's shortest bond.", "The values with spin–orbit coupling rest on a further run, with no atom moved and the spins started along c. All the others leave it out.", "r²SCAN can choose the wrong magnetic order in a metal."], "caution": "Some of these results are doubtful; see the notes after them.", "values": {"magnetic_order": "antiferromagnetic", "kind_of_order_is_decided_in_this_method": false, "net_moment_μB_per_formula_unit": 0.0, "site_moments_μB": {"Gd": [7.08, -7.08]}, "with_spin_orbit": {"sizes_of_spin_moments_μB": {"Gd": 7.06}}, "without_it_on_the_same_k_points": {"sizes_of_spin_moments_μB": {"Gd": 7.08}}, "list_of_orders": [{"order": "the ground state's order (spins opposed in none of the Gd–Gd pairs at 3.75 Å, half at 3.88 Å and all at 4.57 Å)", "energy_meV_per_magnetic_atom": -4.7}, {"order": "spins opposed in half of the Gd–Gd pairs at 3.75 Å, half at 3.88 Å and all at 4.57 Å", "energy_meV_per_magnetic_atom": -2.5}, {"order": "spins opposed in all of the Gd–Gd pairs at 3.75 Å, none at 3.88 Å and none at 4.57 Å", "energy_meV_per_magnetic_atom": -1.0}, {"order": "spins opposed in half of the Gd–Gd pairs at 3.75 Å, none at 3.88 Å and none at 4.57 Å", "energy_meV_per_magnetic_atom": -0.7}, {"order": "parallel spins", "energy_meV_per_magnetic_atom": 0}]}, "structure": {"cell": {"a": 7.29, "b": 4.566, "c": 8.013}, "sites": [["Gd", "4c", 0.0117, 0.25, 0.1952], ["Pt", "4c", 0.2855, 0.25, 0.9091], ["Sn", "4c", 0.1766, 0.25, 0.5843]], "relaxed_in": "r²SCAN", "starting_structure": "a calculated one from the Open Quantum Materials Database"}, "ground_state": {"method": "r²SCAN", "program": "dft", "energy_above_hull_meV_per_atom": 14}, "notes_on_the_results": {"notes": ["By their coarse meshes of k-points, the list's energies can be several meV off.", "The crystal lies 14 meV per atom above another structure of this formula, one from the Materials Project in space group P-62m.", "The magnetic order is undecided, since the lowest states are too close to rank with confidence. One of them has a net moment of 3.6 μB per formula unit, and the values are for another. Spins are parallel out to 3.75 Å, and opposed in half of the Gd–Gd pairs at 3.88 Å and in all at 4.57 Å. The spins form (010) layers 2.3 Å apart, two up and two down.", "This is the lowest state found from 11 collinear starts. The list's distances and energies, per Gd, are from rougher runs with fewer k-points, on the structure relaxed from parallel spins. With the two compared states relaxed and with the full k-points, this state lies 5.1 meV per Gd below parallel spins. The list leaves out further states, from −0.3 up."]}}